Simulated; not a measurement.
{"formula": "Pd2HfSb", "space_group": "P6_3/mmc", "property": "optical response and colour of a metal", "method": {"name": "r²SCAN", "program": "dft", "known_error": "In our tests on 21 metals, its reflectance near 633 nm missed the measured one by 4 percentage points in the median, but by 19 to 28 in copper, TiN and AuAl₂, and in an earlier test by 38 in VN."}, "notes": ["The spectrum is that of independent particles, without local fields or spin–orbit coupling. The free electrons' damping isn't calculated, but taken as 0.1 eV. The transitions between bands are smeared by 0.1 eV, and their lifetimes, which would smooth peaks and dips, are left out.", "A reflectance is a flat surface's at normal incidence, and the colour is that of its mirror reflection in daylight. They and ε are means over polarisations. The film is free-standing and has that mean ε, and the sunlight is AM1.5G. The sphere is far smaller than the wavelength, and a value for a range is a mean over photon energy. The dip is the lowest clear local minimum from 390 to 750 nm, and its place is only rough.", "The lowest plasmon is taken as the first energy at which ε₁ rises through zero with an ε₂ under 2, or under 5 if that zero is sharp. The strongest peak of energy loss can lie far higher. Over 8 eV ε₁ often grazes zero, so the plasmon can be many eV wide, and another zero could have counted. Its energy hasn't been tested against measurement."], "values": {"unscreened_plasma_energy_of_free_electrons_eV": 3.75, "least_unscreened_plasma_energy_over_polarisations_eV": 2.25, "polarisation_of_plasmon_and_onset": "across c", "lowest_plasmon_eV": 13.49, "interband_onset_eV": null, "reflectance_percent": {"450 nm": 42, "550 nm": 48, "633 nm": 47, "650 nm": 47}, "permittivity_at_633_nm": {"ε1": 9.1, "ε2": 18}, "dip_in_reflectance": {"wavelength_nm": 440, "reflectance_percent": 41}, "interband_ε2": {"0.5 eV": 13, "0.75 eV": 21, "1 eV": 28, "1.25 eV": 17, "1.5 eV": 14, "2 eV": 19, "3 eV": 15, "5 eV": 8.4}, "colour_CIELAB": {"L*": 74, "a*": -1, "b*": 5, "C*": 5}, "sunlight_absorbed_by_an_opaque_piece_percent": 51, "daylight_through_a_10_nm_film_percent": 25, "width_of_hyperbolic_range_eV": 0.0, "absorption_of_a_small_sphere_in_water_um2_per_um3": {"400 to 700 nm": 12, "700 to 1350 nm": 6.0}, "mean_interband_ε2_from_800_to_2500_nm": 19}, "structure": {"cell": {"a": 4.431, "c": 8.695}, "sites": [["Pd", "4f", "1/3", "2/3", 0.5951], ["Hf", "2c", "1/3", "2/3", 0.25], ["Sb", "2a", 0, 0, 0]], "relaxed_in": "r²SCAN", "starting_structure": "a guess, made by putting other elements into another crystal's structure, and relaxing or resizing it with learned potentials"}, "ground_state": {"method": "r²SCAN", "program": "dft", "energy_above_hull_meV_per_atom": 131, "magnetic_order": "none"}, "notes_on_the_results": {"notes": ["The free electrons' plasma energy is 3.75 eV (4.3 across c and 2.2 along c). The plasmon is given for light polarised across c, where the crystal conducts best. That polarisation's ε₁ first rises through zero at 0.72 eV, but with an ε₂ of 30 that is too damped to count as a plasmon. The lowest zero that is sharp, or has little loss, is the plasmon at 13.49 eV.", "Up to 8 eV, the mean ε₂ of the transitions between bands has local peaks of 28 at 0.9 eV and 20 at 2.1 eV. For light polarised across c, the ε₂ of the transitions between bands is already over 1 at 0.3 eV, the lowest energy that is looked at, so no onset is given. A clear window, in which it stays under 1 just above the plasmon, is looked for only where the plasmon lies under 5 eV.", "At 633 nm, depending on the polarisation, it reflects 46% across c and 50% along c, a contrast of 4 points.", "Between 0.5 and 5 eV, a small sphere of it in water absorbs with its most prominent peak at 1.51 eV, where its cross-section for each volume is 8.5 μm² per μm³ and ε is 1.8 + 13i for the polarisation that absorbs most. By 5 eV that cross-section has risen further, to 56. The sphere's plasmon needs ε₁ near −3.5 and a small ε₂.", "From 4.55 eV to 6.14 eV, ε₁ is negative for one polarisation and positive for another, and that is the widest of several such stretches. But to count as hyperbolic it has to be larger in size than ε₂ in both, and no such range is 0.05 eV wide. Within that stretch it comes nearest at 4.84 eV, where ε is −3.7 + 9.3i across c and 2.0 + 7.8i along c."]}, "run_times": {"this_property": ["r²SCAN single point with independent-particle optics (8 atoms, 500 k-points, 152 bands, k·p interpolation between the k-points): 2.7 min on 4 vCPUs (Intel Xeon)."]}}